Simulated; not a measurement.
{"formula": "CuFeRhO4", "space_group": "C222_1", "property": "effective masses", "method": {"name": "r²SCAN+U without spin–orbit coupling or phonons, as the bare bands' conductivity masses, averaged over each edge's carriers at 300 K", "program": "The DFT code and BoltzTraP2 26.3.1"}, "notes": ["A carrier's mass is the harmonic mean over directions.", "The distance to the next band is the least at one k-point, among the states within 0.1 eV of the edge.", "A density-of-states mass is that of one band with both spins which would hold as many carriers.", "The moments are held in their order, which a real crystal may have lost at 300 K. Another order, even of nearly the same energy, can halve or double a heavy mass.", "These masses can depend strongly on the U, and with the same U two codes differed by a quarter in one of our tests. Real carriers in such a crystal may hop as small polarons, which are left out.", "Coordinates of k are in the reciprocal axes of the conventional cell.", "The remaining notes are on the crystal's structure and ground state.", "r²SCAN binds monovalent Cu in oxides too weakly against divalent Cu and the metal, by about 0.1 eV for each Cu atom in our test against measurement. So it makes Cu₂O unstable against CuO and Cu, though the real one is stable.", "r²SCAN+U can choose the wrong magnetic order, or give one to a crystal that really has none."], "caution": "Some of these results are doubtful; see the notes after them.", "structure": {"cell": {"a": 7.869, "b": 8.682, "c": 8.704}, "sites": [["Cu", "4a", 0.2455, 0, 0], ["Cu", "4b", 0, 0.2465, 0.25], ["Fe", "8c", 0.1228, 0.3773, 0.8769], ["Rh", "8c", 0.1277, 0.1274, 0.6251], ["O", "8c", 0.1139, 0.3895, 0.1087], ["O", "8c", 0.1208, 0.1072, 0.3917], ["O", "8c", 0.1307, 0.1444, 0.8586], ["O", "8c", 0.1329, 0.3624, 0.643]], "relaxed_in": "r²SCAN+U (U = 2.5 eV on Fe)", "starting_structure": "a calculated one from the Open Quantum Materials Database"}, "values": {"electron_mass_mₑ": 4.0, "electron_masses_by_direction_mₑ": {"along a": 2.1, "along c": 4.6, "along b": 17}, "electron_density_of_states_mass_mₑ": 5.4, "effective_density_of_conduction_states_at_300_K_per_cm3": 3.2e+20, "conduction_bottom_at": "zone-boundary point k = (0.5, 0.5, 0)", "distance_to_the_next_conduction_band_of_its_spin_eV": 0.0, "distance_to_the_conduction_bottom_of_the_other_spin_eV": 1.27, "hole_mass_mₑ": 4.2, "hole_masses_by_direction_mₑ": {"along b": 3.3, "along c": 4.3, "along a": 5.4}, "hole_density_of_states_mass_mₑ": 4.4, "effective_density_of_valence_states_at_300_K_per_cm3": 2.3e+20, "valence_top_at": "zone-boundary point k = (0, 1, 0)", "distance_to_the_next_valence_band_of_its_spin_eV": 0.0, "distance_to_the_valence_top_of_the_other_spin_eV": 0.0}, "ground_state": {"method": "r²SCAN+U", "program": "dft", "energy_above_hull_meV_per_atom": 41, "magnetic_order": "ferrimagnetic"}, "notes_on_the_results": {"notes": ["HSE06 puts the conduction bottom near k = (0.65, 0, 0), so the electrons' masses may differ from these.", "The gap of these bands, 0.14 eV, is well under HSE06's, 1.89, but HSE06 can overstate the gaps of such compounds, so either may be the nearer.", "The real crystal may be a metal, without these band edges.", "The remaining notes are on the crystal's structure and ground state.", "The crystal's relaxation began in space group P4_122 with 28 atoms in the primitive cell, and didn't keep that symmetry.", "Against the structure on which the magnetic orders were first compared, the lowest one's relaxation strains the crystal by up to 6.2% and shifts atoms by up to 0.17 Å.", "The crystal has moments on Cu, which has no U, and in our tests on such compounds so narrow a gap in r²SCAN+U was typically a seventh of HSE06's."], "on_the_method": {"known_error": "We have no test on magnets or on bands as narrow as its electrons' and holes', whose masses depend strongly on the functional and the U, and whose real carriers often hop as small polarons."}}, "run_times": {"this_property": ["r²SCAN+U single point with band energies, 7 runs (28 atoms, 150 k-points, spin-polarised): from 93 s (bands at 42 k-points) to 5.2 min (bands at 160 k-points) on 16 vCPUs (Intel Xeon), summing to 25 min.", "BoltzTraP2, band interpolation and Boltzmann transport (28 atoms, 18 bands, 496 irreducible k-points): 8 s on 4 vCPUs (AMD EPYC).", "Together these used 6.7 vCPU-hours."]}}